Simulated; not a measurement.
{"formula": "Pb2TiO4", "space_group": "Pnma", "property": "spin–orbit splittings at the band edges", "method": {"name": "r²SCAN with spin–orbit coupling", "program": "dft", "known_error": "In our tests on 11 semiconductors with no atom heavier than tellurium, r²SCAN's split-off energies were typically 5% under the measured ones (in Carrier and Wei, arXiv:cond-mat/0403409), while its gaps are usually too narrow, and its spin splittings have had only one test against measurement (Sakano et al., arXiv:1205.3005)."}, "notes": ["The bands, and so the gap, were made self-consistent with spin–orbit coupling, with no atom moved.", "The crystal has an inversion, which with time reversal keeps every level twofold, so no band's spins are split.", "Coordinates of k are in the reciprocal axes of the conventional cell.", "The remaining notes are on the crystal's structure and ground state.", "The gap in r²SCAN is typically 20 to 30% too narrow, by our tests.", "With spin–orbit coupling a gap in r²SCAN is usually too narrow, so it needn't be nearer the real one than the gap without."], "caution": "The crystal's structure or ground state is in some doubt; see the notes after the results.", "structure": {"cell": {"a": 11.866, "b": 7.437, "c": 5.643}, "sites": [["Pb", "4a", 0, 0, 0], ["Pb", "4c", 0.2194, 0.25, 0.4924], ["Ti", "4c", 0.4015, 0.25, 0.9314], ["O", "4c", 0.0416, 0.25, 0.708], ["O", "4c", 0.4111, 0.25, 0.2548], ["O", "8d", 0.1672, 0.5589, 0.2909]], "relaxed_in": "r²SCAN", "starting_structure": "a calculated one from the Alexandria database"}, "values": {"r²SCAN_gap_without_the_coupling_eV": 2.85, "r²SCAN_gap_with_the_coupling_eV": 2.62, "valence_top_at": "near k = (0, 0.33, 0)", "conduction_bottom_at": "zone-boundary point k = (0.5, 0, 0.5)", "valence_spin_splitting_meV": 0, "valence_spin_splitting_coefficient_α_eV_Å": 0, "conduction_spin_splitting_meV": 0, "conduction_spin_splitting_coefficient_α_eV_Å": 0}, "ground_state": {"method": "r²SCAN", "program": "dft", "energy_above_hull_meV_per_atom": 104, "magnetic_order": "none"}, "notes_on_the_results": {"notes": ["Without the coupling, neither edge is a threefold level that lies clear of the other bands, so no split-off energy is given.", "The remaining notes are on the crystal's structure and ground state.", "Another structure of this formula, one built by analogy in space group P4_2/mbc, lies 84 meV per atom below the crystal."]}, "run_times": {"this_property": ["r²SCAN+SOC single point with band energies (28 atoms, 16 k-points, with a search for the band edges over many further k-points): 32 s on 16 vCPUs (AMD EPYC)."]}}